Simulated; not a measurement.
{"formula": "Sc3HfZr4N8", "space_group": "R-3m", "property": "optical response and colour of a metal", "method": {"name": "r²SCAN", "program": "dft", "known_error": "In our tests on 21 metals, its reflectance near 633 nm missed the measured one by 4 percentage points in the median, but by 19 to 28 in copper, TiN and AuAl₂, and in an earlier test by 38 in VN."}, "notes": ["The spectrum is that of independent particles, without local fields or spin–orbit coupling. The free electrons' damping isn't calculated, but taken as 0.1 eV. The transitions between bands are smeared by 0.1 eV, and their lifetimes, which would smooth peaks and dips, are left out.", "A reflectance is a flat surface's at normal incidence, and the colour is that of its mirror reflection in daylight. They and ε are means over polarisations. The film is free-standing and has that mean ε, and the sunlight is AM1.5G. The sphere is far smaller than the wavelength, and a value for a range is a mean over photon energy. The dip is the lowest clear local minimum from 390 to 750 nm, and its place is only rough.", "The lowest plasmon is taken as the first energy at which ε₁ rises through zero with an ε₂ under 2, or under 5 if that zero is sharp. The strongest peak of energy loss can lie far higher."], "values": {"unscreened_plasma_energy_of_free_electrons_eV": 6.57, "least_unscreened_plasma_energy_over_polarisations_eV": 6.0, "polarisation_of_plasmon_and_onset": "across c", "lowest_plasmon_eV": 2.62, "interband_onset_eV": null, "width_of_clear_window_above_plasmon_eV": 0.19, "reflectance_percent": {"450 nm": 4, "550 nm": 83, "633 nm": 89, "650 nm": 90}, "permittivity_at_633_nm": {"ε1": -7.5, "ε2": 1.4}, "dip_in_reflectance": {"wavelength_nm": 460, "reflectance_percent": 3}, "interband_ε2": {"0.5 eV": 8.7, "0.75 eV": 18, "1 eV": 8.6, "1.25 eV": 3.6, "1.5 eV": 2.0, "2 eV": 0.77, "3 eV": 1.7, "5 eV": 5.1}, "plasmonic_quality_−ε1/ε2_at_633_nm": 5.4, "colour_CIELAB": {"L*": 91, "a*": -15, "b*": 79, "C*": 80}, "sunlight_absorbed_by_an_opaque_piece_percent": 23, "daylight_through_a_10_nm_film_percent": 84, "width_of_hyperbolic_range_eV": 0.0, "absorption_of_a_small_sphere_in_water_um2_per_um3": {"400 to 700 nm": 50, "700 to 1350 nm": 2.0}, "mean_interband_ε2_from_800_to_2500_nm": 8.2}, "structure": {"cell": {"a": 6.42, "c": 15.769}, "sites": [["Sc", "9d", 0.5, 0, 0.5], ["Hf", "3b", 0, 0, 0.5], ["Zr", "3a", 0, 0, 0], ["Zr", "9e", 0.5, 0, 0], ["N", "6c", 0, 0, 0.2498], ["N", "18h", 0.1655, 0.8345, 0.5818]], "relaxed_in": "r²SCAN", "starting_structure": "a calculated one from the Alexandria database"}, "ground_state": {"method": "r²SCAN", "program": "dft", "energy_above_hull_meV_per_atom": 10, "magnetic_order": "none"}, "notes_on_the_results": {"notes": ["The free electrons' plasma energy is 6.57 eV (6.8 across c and 6.0 along c). The plasmon is given for light polarised across c, where the crystal conducts best. With the transitions between bands, the lowest plasmon lies at 2.62 eV, where that polarisation's ε₁ rises through zero and ε₂, with the free electrons' part, is 0.45.", "Up to 8 eV, the mean ε₂ of the transitions between bands has a local peak of 19 at 0.8 eV. For light polarised across c, the ε₂ of the transitions between bands is already over 1 at 0.3 eV, the lowest energy that is looked at, so no onset is given. But it falls under 1 higher up. Counting only energies below 5 eV, it stays there longest from 1.38 eV, and that stretch ends at 2.81 eV. It stays under 1 from the plasmon up to 2.81 eV, which is a clear window of 0.19 eV.", "At 633 nm, depending on the polarisation, it reflects 92% across c and 83% along c, a contrast of 9 points.", "Between 0.5 and 5 eV, a small sphere of it in water absorbs with its most prominent peak at 2.27 eV, where its cross-section for each volume is 320 μm² per μm³ and ε is −3.5 + 0.61i. The sphere's plasmon needs ε₁ near −3.5 and a small ε₂."]}, "run_times": {"this_property": ["r²SCAN single point with independent-particle optics (16 atoms, 7×7×7 k-mesh, 176 bands, k·p interpolation between the k-points): 3.3 min on 4 vCPUs (AMD EPYC)."]}}